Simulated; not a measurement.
{"formula": "VW3Cr4", "space_group": "P4/mmm", "property": "orbital make-up of the electronic states", "method": {"name": "r²SCAN, with Löwdin's projections of the states", "program": "our DFT code", "known_error": "In our tests on 61 crystals, our DFT code and VASP agreed within 0.05 eV on a centre and 1 point on a share nine times in ten, but another choice of orbitals often changes a share by 10 to 60% of itself, and typically moves a centre by 0.1 eV, or by 0.3 for an early metal's d and 0.7 for a metal's p."}, "notes": ["Our DFT code projects the states on free atoms' orbitals, made orthogonal by Löwdin's method, and our own script averages over energy, so counts and shares are approximate.", "A shell's centre is the mean energy of the middle 80% of its filled states, over all its element's atoms, and its marks are the means around their 10% and 90% points. Its count includes its share of the bonds, so a formally empty shell has one too.", "Energies are from the Fermi level, and states are counted down to −17 eV. A shell may have gaps between its marks, so its centre is a mean and needn't be a level. Weight in a distant band can pull a mark far out, and the centre too.", "Densities of states are of both spins, and are converged to about 5%, except beside narrow peaks and in dips. Those at the Fermi level are averaged over about 0.1 eV, so beside a steep edge they take in its tail.", "The rest of the states lies in shells that aren't named, such as most elements' outer s, or in no orbital, as between the atoms. Most metals' empty p shells aren't projected on, so their neighbours' counts and shares take in part of that weight.", "These states are calculated without spin–orbit coupling, which would split W 5d.", "The remaining notes are on the crystal's structure and ground state.", "r²SCAN puts the magnetic metals Cr, Fe and Co too low in energy beside many of their compounds, so one that has been made can seem unstable, most of all where that element is among its competing phases.", "r²SCAN can give a metal moments that are too large, or that the real one lacks, and can choose the wrong order."], "structure": {"cell": {"a": 2.998, "c": 11.954}, "sites": [["V", "1a", 0, 0, 0], ["W", "1b", 0, 0, 0.5], ["W", "2g", 0, 0, 0.2473], ["Cr", "2h", 0.5, 0.5, 0.1217], ["Cr", "2h", 0.5, 0.5, 0.374]], "relaxed_in": "r²SCAN", "starting_structure": "a calculated one from the Alexandria database"}, "values": {"filled_shells": {"V 3d": {"electrons_per_atom": 3.8, "centre_eV": -1.65, "lower_mark_eV": -3.4, "upper_mark_eV": -0.5}, "W 5d": {"electrons_per_atom": 4.9, "centre_eV": -2.95, "lower_mark_eV": -4.8, "upper_mark_eV": -1.1}, "Cr 3d": {"electrons_per_atom": 5.2, "centre_eV": -2.04, "lower_mark_eV": -4.2, "upper_mark_eV": -0.7}}, "states_at_the_fermi_level_per_eV_per_atom": 0.33, "mean_states_per_eV_per_atom_in_ranges_from_the_fermi_level": {"−1.5 to 0 eV": 1.15, "−0.3 to 0 eV": 0.45, "0 to 0.3 eV": 0.3, "0 to 1.5 eV": 0.72}, "shares_at_the_fermi_level_percent": {"Cr 3d": 45, "W 5d": 19, "V 3d": 14, "the rest": 22}, "states_at_the_fermi_level_per_eV_per_atom_of_its_element": {"V 3d": 0.36, "W 5d": 0.16, "Cr 3d": 0.3}}, "ground_state": {"method": "r²SCAN", "program": "our DFT code", "energy_above_hull_meV_per_atom": 143, "magnetic_order": "ferrimagnetic"}, "notes_on_the_results": {"notes": ["Within 1.5 eV of the Fermi level the density of states, per eV and atom and averaged over about 0.1 eV, is highest (1.86) at the upper end of that range. Within 1.5 eV of the Fermi level it is lowest (0.29) at +0.10 eV."]}, "run_times": {"this_property": ["Our DFT code, r²SCAN single point with density of states (8 atoms, 432 k-points, 2,904-point k-mesh for the density of states, spin-polarised): 41 s on 16 vCPUs (AMD EPYC)."]}}